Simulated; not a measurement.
{"step": "MoO2(acac)2* + O* → MoO2(acac)* + CH3C(O)2CHC(CH3)O*", "abbreviations": {"acac": "acetylacetonate, C5H7O2"}, "face": "Mo(110)", "about": "Part of a network of reactions for the thermal atomic layer deposition of Mo on itself. The slab was cut from the crystal at rev-vdW-DF2's lattice (a = 3.149 Å), and is 6.7 Å thick, with its lowest 50% of atoms held. In rev-vdW-DF2's tests of this slab with Cl, CO and an adatom, a finer k-mesh than the energies' moved an energy of adsorption by up to 0.03 eV (1.5%), a wider cell (where the site was the same) by 0.02 eV (0.8%), and more held layers by 0.02 eV (0.9%), where the percentages are of those energies' mean size. ", "method": "Plane-wave PAW DFT in our DFT code. rev-vdW-DF2 made the structures and vibrations, from starts that learned potentials proposed, and r²SCAN+rVV10, optB88-vdW and RPBE are single points on those structures. optB88-vdW is close kin to rev-vdW-DF2, so their agreement shows little, and RPBE has no dispersion, so it binds large fragments too weakly. A star marks what is adsorbed. Each fragment is alone in its cell on a clean face, where a film that grows is crowded and rough. Energies are electronic, with no zero-point energy unless they say so. The slab is Mo100, with its lowest 50 atoms held, in a cell of 1.75 nm² by 27.5 Å, with a dipole correction. Its k-mesh is 2×2 shifted for structures and 3×3 for energies, which are extrapolated from a Gaussian smearing of 0.2 eV. Each energy had a search for lower electronic states. rev-vdW-DF2's also tested for a magnet, and the other methods have spin only where it found one. Wavenumbers are with the slab held still, so by the reduced mass the stretch of a bond to one of its atoms is too low, by up to about half where that atom is much the lighter. Reactants and products are each at their lowest found, and apart, from runs that aren't among those timed here. For a metal complex that any cycle doses, a whole silane, H2, O2, O3 and N2O, that is only among the forms in which it lands from the gas. Atoms count as bonded within 1.22 times the sum of their covalent radii plus 0.1 Å, and hollows of different stacking aren't told apart.", "search": "The learned potential PET-MAD began 64 scans, and refined the lowest, which it also tried at 24 other places. Another learned potential climbed from 32 copies of the lowest tops. DFT tried 3 of the lowest paths, and a lower one may exist. Moves between sites and conformers are taken to be faster than the step. One calculator jumped between all these structures, which is the likely cause of any warning on its trajectory's energy.", "known_errors": ["Against 15 barriers of small molecules on Ru, Rh, Ir and NiAl, derived from measurements (three are those of functionals that match molecular beams, one of them RPBE), the mean absolute error was 0.41 eV (46% of the mean size) in rev-vdW-DF2, 0.50 (55%) in r²SCAN+rVV10, 0.35 (39%) in optB88-vdW and 0.16 (18%) in RPBE. On average rev-vdW-DF2 put the 7 from the gas 0.56 eV (77%) too low, the 5 splittings on the surface 0.29 eV (31%) too low and the 3 recombinations 0.28 eV (22%) too high. In rev-vdW-DF2, 29 differences between them of over 0.2 eV (0.87 on average) were 58% off, and 86% had the right sign. So rev-vdW-DF2 missed our pass mark (0.2 eV and 25%, with differences under 50% off and 85% right in sign). RPBE met it. Trends between faces are barely tested. No measured case had a halogen, a precursor or a large ligand, or was on Mo or a silicide.", "In all 26 whole reactions that were checked against tabulated enthalpies (of metal halides, carbonyls and RuO₄), all four methods put the way from the gaseous precursor to the film too far uphill, by a mean 1.6 to 1.9 eV a molecule (47% to 57% of the mean size). Their spread doesn't show this error, and how it's shared among the steps is unknown.", "A random 162 steps were searched again on PET-MAD alone, about three times as hard and from another seed. In rev-vdW-DF2 its top was over 0.1 eV lower (about 14% of a typical barrier) in 24, and that much higher in 11. Only 10 of the lower ones were converged saddles that lead to the products, and those were at most 0.5 eV lower.", "As a test of the program alone, VASP made r²SCAN+rVV10 single points on the same structures for 1099 steps of smaller fragments without spin. Its barriers differed from our DFT code's by a mean 0.004 eV (0.6% of their mean size), and by at most 0.03."], "outcome": "The top is a saddle that was converged on DFT's forces, with a negative curvature along its mode. DFT relaxations from its two sides gave the structures before and after it. Those could stop at 0.05 eV/Å, so either may be a shelf and no true minimum.", "top_above_the_reactants_eV": {"rev-vdW-DF2": 1.61, "r²SCAN+rVV10": 1.71, "optB88-vdW": 1.65, "RPBE": 1.69, "range": "0.10 eV, 6% of their mean size (0.10 eV without RPBE)"}, "reaction_energy_eV": {"rev-vdW-DF2": -0.24, "r²SCAN+rVV10": -0.4, "optB88-vdW": 0.06, "RPBE": 0.94, "range": "1.34 eV, 327% of their mean size (0.46 eV without RPBE)", "signs": "differ"}, "rates": {"about": "By transition-state theory, at kT/h over the highest in free energy of the top and the two sides, with no tunnelling, diffusion or count of equivalent paths. Where two fragments meet, a constant is per site, and is to be multiplied by both coverages. The adsorbate's atoms vibrate harmonically on a rigid slab, with imaginary modes and those under 50 cm⁻¹ raised to that, which understates the entropy of what is loosely bound.", "°C": [200, 300, 400], "forward": {"rev-vdW-DF2_zero_point_change_to_the_top_eV": -0.03, "rev-vdW-DF2_prefactor_over_the_top_at_300_°C_per_s": "1.5e+12", "log10_rate_constant_per_s": {"rev-vdW-DF2": [-4.7, -1.8, 0.3], "r²SCAN+rVV10": [-5.8, -2.6, -0.4], "optB88-vdW": [-5.2, -2.1, 0.0], "RPBE": [-5.6, -2.4, -0.2], "range": [1.1, 0.8, 0.7], "range_without_RPBE": [1.1, 0.8, 0.7]}}, "backward": {"rev-vdW-DF2_zero_point_change_to_the_top_eV": 0.06, "rev-vdW-DF2_prefactor_over_the_top_at_300_°C_per_s": "9.8e+14", "log10_rate_constant_per_s": {"rev-vdW-DF2": [-5.5, -1.9, 0.7], "r²SCAN+rVV10": [-8.3, -4.2, -1.3], "optB88-vdW": [-2.8, 0.4, 2.6], "RPBE": [6.2, 7.8, 8.9], "range": [14.5, 12.0, 10.2], "range_without_RPBE": [5.5, 4.6, 3.9]}}}, "in_rev-vdW-DF2": {"apart": {"MoO2(acac)2*": "Mo to 4 Mo; C to 1 Mo (×2); C to 3 Mo; H to 1 Mo; O to 1 Mo; O to 3 Mo (×2)", "O*": "O to 3 Mo", "MoO2(acac)*": "Mo to 4 Mo; H to 1 Mo (×2); C to 2 Mo (×2); O to 1 Mo (×2); C to 1 Mo (×2); O to 3 Mo (×2)", "CH3C(O)2CHC(CH3)O*": "C to 2 Mo (×2); O to 2 Mo (×2); O to 3 Mo"}, "along_the_path": {"before": {"eV_against_the_top_on_the_structures_mesh": -1.65, "parting_Mo1–O15_Å": 2.12, "forming_C10–O32_Å": 2.85, "bonded": "Mo to 4 Mo; C to 1 Mo (×2); O to 2 Mo (×2); C to 2 Mo; O to 1 Mo; O to 3 Mo (×3)"}, "top": {"eV_against_the_top_on_the_structures_mesh": 0.0, "parting_Mo1–O15_Å": 3.25, "forming_C10–O32_Å": 1.5, "bonded": "Mo to 4 Mo; C to 1 Mo (×2); O to 2 Mo (×3); C to 2 Mo; O to 3 Mo (×2)"}, "after": {"eV_against_the_top_on_the_structures_mesh": -0.28, "parting_Mo1–O15_Å": 3.65, "forming_C10–O32_Å": 1.42, "bonded": "Mo to 4 Mo; C to 1 Mo (×2); O to 2 Mo (×2); C to 2 Mo; O to 3 Mo (×3)"}}, "at_the_top": {"bonds_to_the_slab_Å": {"Mo1–Mo(s)": [2.53, 2.63, 2.93, 3.0], "C6–Mo(s)": [2.27], "O7–Mo(s)": [2.12, 2.29], "C8–Mo(s)": [2.27, 2.44], "C10–Mo(s)": [2.48], "O15–Mo(s)": [2.17, 2.24], "O30–Mo(s)": [2.13, 2.14, 2.15], "O31–Mo(s)": [2.1, 2.13, 2.15], "O32–Mo(s)": [2.13, 2.14]}, "own_bonds_Å": {"C2–C6": 1.51, "C6–O7": 1.37, "C6–C8": 1.5, "C8–C10": 1.55, "C10–C11": 1.51, "C10–O15": 1.39, "C16–C20": 1.5, "Mo1–O21": 2.03, "C20–O21": 1.29, "C20–C22": 1.4, "C22–C24": 1.4, "C24–C25": 1.5, "Mo1–O29": 2.02, "C24–O29": 1.3, "Mo1–O30": 2.06, "Mo1–O31": 2.14, "C10–O32": 1.5}, "bader_charge_e": -3.8, "bader_charges_e": {"Mo1": 1.26, "C2": 0.03, "C6": 0.41, "O7": -1.08, "C8": -0.34, "C10": 0.88, "C11": 0.04, "O15": -1.13, "C16": 0.02, "C20": 0.72, "O21": -1.14, "C22": -0.04, "C24": 0.71, "C25": 0.02, "O29": -1.12, "O30": -1.11, "O31": -1.11, "O32": -1.06}, "work_function_eV": {"clean": 4.84, "with_it": 3.72}, "d_band_centre_of_the_bonded_atoms_when_clean_eV": -0.2, "largest_move_of_a_slab_atom_Å": 0.2, "wavenumbers_cm-1": "26 28 38 61 99 102 119 121 127 134 141 146 159 170 180 197 204 222 237 243 249 281 285 287 305 311 327 332 359 392 407 422 442 446 458 469 480 496 504 519 537 562 578 634 638 653 766 783 809 882 930 932 944 963 984 999 1005 1011 1016 1025 1046 1105 1144 1169 1192 1237 1272 1339 1340 1342 1349 1351 1407 1414 1415 1415 1418 1419 1423 1432 1486 1518 2755 2888 2931 2944 2952 2980 2991 3005 3024 3028 3042 3048 3048 3107", "structure_Å": "Mo1 0.00 0.00 2.06; C2 5.56 -0.92 3.33; H3 5.12 -0.59 4.29; H4 5.52 -2.02 3.29; H5 6.62 -0.60 3.32; C6 4.81 -0.31 2.17; O7 3.65 -0.96 1.86; C8 4.99 1.15 1.87; H9 5.99 1.49 2.22; C10 3.92 2.20 2.27; C11 3.84 2.59 3.73; H12 3.66 1.69 4.34; H13 4.78 3.05 4.04; H14 3.01 3.30 3.88; O15 2.72 1.75 1.73; C16 -1.04 3.36 4.61; H17 -0.72 3.74 5.59; H18 -2.12 3.20 4.61; H19 -0.84 4.13 3.84; C20 -0.33 2.10 4.24; O21 -0.71 1.57 3.12; C22 0.67 1.54 5.05; H23 0.88 2.02 6.00; C24 1.35 0.35 4.75; C25 2.24 -0.30 5.76; H26 1.72 -1.18 6.18; H27 2.50 0.37 6.58; H28 3.15 -0.68 5.27; O29 1.24 -0.29 3.63; O30 -1.93 -0.22 1.38; O31 0.56 -1.96 1.41; O32 4.26 3.46 1.51; Mo(s) -0.70 -1.17 -0.07; Mo(s) -1.61 1.47 0.11; Mo(s) 2.09 -1.09 0.19; Mo(s) 1.12 1.48 0.19; Mo(s) 4.80 -1.24 0.11; Mo(s) 6.59 1.38 0.04; Mo(s) 3.87 1.42 -0.08; Mo(s) -3.41 -1.07 0.07; Mo(s) 0.31 -3.66 0.11; Mo(s) 5.73 4.05 0.07; Mo(s) 2.92 4.14 0.00"}}, "notes": ["Whatever has over nine atoms other than H is in a wider cell than the rest. Each energy is taken against its own cell's clean slab."], "doubts": ["Some of these results are doubtful; see the notes after them."], "notes_on_the_results": {"doubts": ["On a rigid slab the saddle has no imaginary mode, so its lowest one is left out of the rates."]}, "run_times": ["a search for a fragment's poses with the learned potential PET-MAD (131 atoms): 2,301 s on 16 vCPUs (AMD EPYC).", "a search for a step's saddles with the learned potential PET-MAD (132 atoms): 5,237 s on 16 vCPUs (AMD EPYC).", "rev-vdW-DF2 search for a saddle and its ends in our DFT code, with the learned potential PET-MAD choosing the steps (132 atoms): 3,819 s on 16 vCPUs (AMD EPYC).", "rev-vdW-DF2 relaxation of a slab in our DFT code (100 atoms): 112 s on 16 vCPUs (AMD EPYC).", "rev-vdW-DF2 single point on a slab in our DFT code, with a search for lower electronic states, 2 runs (100 atoms): 46 to 698 s each on 16 vCPUs (AMD EPYC).", "r²SCAN+rVV10 single point on a slab in our DFT code, with a search for lower electronic states, 2 runs (100 to 132 atoms): 342 to 400 s each on 16 vCPUs (AMD EPYC).", "optB88-vdW single point on a slab in our DFT code, with a search for lower electronic states, 2 runs (100 to 132 atoms): 82 to 178 s each on 16 vCPUs (AMD EPYC).", "RPBE single point on a slab in our DFT code, with a search for lower electronic states, 2 runs (100 to 132 atoms): 78 to 102 s each on 16 vCPUs (AMD EPYC).", "searches for saddles and their ends with a learned potential, and not DFT (132 atoms): 12 s on one shared H100.", "a run of our DFT code that needed more memory (132 atoms): 289 s on 16 vCPUs (AMD EPYC).", "rev-vdW-DF2 single point on a slab in our DFT code, with a search for lower electronic states (132 atoms): 278 s on 32 vCPUs (AMD EPYC).", "rev-vdW-DF2 force constants of an adsorbate by finite differences in our DFT code, 6 runs (132 atoms): 1,413 to 2,599 s each on 16 vCPUs (AMD EPYC, Intel Xeon)."]}